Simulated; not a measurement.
{"formula": "SrLa2Pd4As4", "space_group": "Pmmm", "property": "plasma frequency and Fermi velocity", "method": {"name": "r²SCAN", "program": "The DFT code and BoltzTraP2 26.3.1", "known_error": "In our tests on 28 metals, its plasma frequencies missed the measured ones by 13% in the median and were mostly too high, most of all in the magnets Fe and FeSn, at 1.7 and 2.6 times the measured."}, "notes": ["BoltzTraP2 interpolated the bands from 408 irreducible k-points. The sums over the Fermi surface are at 300 K, without spin–orbit coupling. The plasma frequency is Drude's, unscreened. All electrons are taken to have one mean free path λ, which isn't calculated. Correlations that make electrons heavier are left out."], "values": {"plasma_frequency_eV": 2.25, "rms_fermi_velocity_1e5_m_per_s": 3.98, "resistivity_times_mean_free_path_1e-16_ohm_m2": 44.4, "lowest_plasma_frequency_eV": 2.06, "highest_plasma_frequency_eV": 2.36, "resistivity_times_mean_free_path_along_best_axis_1e-16_ohm_m2": 35.0, "resistivity_times_mean_free_path_along_worst_axis_1e-16_ohm_m2": 68.7}, "structure": {"cell": {"a": 4.209, "b": 4.336, "c": 12.824}, "sites": [["Sr", "1a", 0, 0, 0], ["La", "2r", 0, 0.5, 0.2976], ["Pd", "1c", 0, 0, 0.5], ["Pd", "1h", 0.5, 0.5, 0.5], ["Pd", "2s", 0.5, 0, 0.1917], ["As", "2s", 0.5, 0, 0.3838], ["As", "2t", 0.5, 0.5, 0.1013]], "relaxed_in": "r²SCAN", "starting_structure": "a calculated one, made by putting other elements into a structure from the Materials Project or the Crystallography Open Database and relaxing it with the learned potential PET-OMat"}, "ground_state": {"method": "r²SCAN", "program": "dft", "energy_above_hull_meV_per_atom": 18, "magnetic_order": "none"}, "notes_on_the_results": {"notes": ["The plasma frequency is 2.36 eV along b, 2.33 along a and 2.06 along c, with a root mean square of 2.25. On their own k-mesh, these sums have 0.26 states per eV and atom at the Fermi level.", "The resistivity times λ is 35.0 × 10⁻¹⁶ Ω m² along a, 40.9 along b and 68.7 along c, with a harmonic mean of 44.4."]}, "run_times": {"this_property": ["r²SCAN single point with band energies, 5 runs (11 atoms, 196 k-points): from 9 s (bands at 175 k-points) to 46 s (bands at 320 k-points) on 16 vCPUs (AMD EPYC), summing to 1.9 min.", "BoltzTraP2, band interpolation and Boltzmann transport, 3 runs (11 atoms, 5 bands): from 3 s (70 irreducible k-points) to 4 s (408 irreducible k-points) on 4 vCPUs (AMD EPYC), summing to 10 s.", "Together these used 32 vCPU-minutes."]}}